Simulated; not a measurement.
{"formula": "Mg3ZnO4", "space_group": "R-3m", "property": "dielectric response", "method": {"name": "r²SCAN perturbation theory, at 0 K", "program": "dft", "known_error": "In our tests against measurements, in r²SCAN, electronic permittivities of main-group and closed-shell compounds were typically 4% too high (65 crystals), and static ones under 20 were 4% off (85, mostly measured at room temperature)."}, "notes": ["The indices and the reflectance, at normal incidence, hold well below the gap and above the vibrations, and the polarisability is by Clausius and Mossotti's relation. A single permittivity is a mean over directions, and the single index and the reflectance follow from the mean electronic permittivity. The principal indices are listed lowest first, and the birefringence is their spread.", "Tensors have x along a and y in the plane of a and b, and a Born tensor is that of the atom at its site's listed position, with a row for each direction of the field. An element's sites are numbered in the structure's order.", "The listed frequencies are harmonic, at Γ and transverse, with each degenerate set given once. Stability away from Γ wasn't calculated.", "The remaining notes are on the crystal's structure and ground state.", "The gap in r²SCAN is typically 20 to 30% too narrow, by our tests."], "structure": {"cell": {"a": 2.987, "c": 29.208}, "sites": [["Mg", "3a", 0, 0, 0], ["Mg", "6c", 0, 0, 0.2503], ["Zn", "3b", 0, 0, 0.5], ["O", "6c", 0, 0, 0.1237], ["O", "6c", 0, 0, 0.3748]], "relaxed_in": "r²SCAN", "starting_structure": "a calculated one from the Materials Project"}, "values": {"static_permittivity": 12.5, "electronic_permittivity": 3.34, "ionic_permittivity": 9.2, "refractive_index": 1.83, "principal_refractive_indices": [1.816, 1.832, 1.832], "birefringence": 0.016, "reflectance_below_the_gap": 0.086, "electronic_polarisability_Å3_per_formula_unit": 7.86, "static_permittivity_tensor": [[13.0, 0, 0], [0, 13.0, 0], [0, 0, 11.5]], "electronic_permittivity_tensor": [[3.36, 0, 0], [0, 3.36, 0], [0, 0, 3.3]], "born_charges_e": [{"site": "Mg1", "mean": 2.04, "tensor": [[1.98, 0, 0], [0, 1.98, 0], [0, 0, 2.17]]}, {"site": "Mg2", "mean": 2.04, "tensor": [[2.0, 0, 0], [0, 2.0, 0], [0, 0, 2.13]]}, {"site": "Zn", "mean": 2.17, "tensor": [[2.35, 0, 0], [0, 2.35, 0], [0, 0, 1.8]]}, {"site": "O1", "mean": -2.1, "tensor": [[-2.17, 0, 0], [0, -2.17, 0], [0, 0, -1.96]]}, {"site": "O2", "mean": -2.05, "tensor": [[-1.99, 0, 0], [0, -1.99, 0], [0, 0, -2.16]]}], "infrared_active_frequencies_cm-1": [126, 234, 255, 343, 365, 389, 487, 641], "permittivity_that_each_adds": [1.09, 0.53, 0.22, 1.64, 2.39, 3.2, 0.12, 0.01], "other_optical_frequencies_cm-1": [157, 323, 332, 379, 568, 670], "highest_polar_longitudinal_frequency_cm-1": 701}, "ground_state": {"method": "r²SCAN", "program": "dft", "energy_above_hull_meV_per_atom": 26, "magnetic_order": "none"}, "notes_on_the_results": {"notes": ["Of the 9.20 that the ions add to the mean permittivity, 3.20 comes from the vibration at 389 cm⁻¹ (kinetic energy 63% O and 37% Mg), 2.39 from that at 365 cm⁻¹ (62% O and 36% Mg) and 1.64 from that at 343 cm⁻¹ (63% O and 35% Mg). The lowest vibration that adds 0.1 or more is at 126 cm⁻¹ (62% Zn, 24% Mg and 14% O), and adds 1.09. The polar vibrations' mean frequency, weighted by what each adds and taken over inverse squares, is 261 cm⁻¹.", "The lowest optical vibration's kinetic energy is 62% Zn, 24% Mg and 14% O, and the highest one's 60% O and 40% Mg.", "The structure's symmetry forbids piezoelectricity."]}, "run_times": {"this_property": ["r²SCAN DFPT Γ-point phonons, permittivity and Born charges with their ground state (8 atoms, 128 k-points, further k-points of its own for the field's response): 31 s on 4 vCPUs (AMD EPYC)."]}}